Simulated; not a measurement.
{"formula": "LaSc2Ga3", "space_group": "P4/mmm", "property": "plasma frequency and Fermi velocity", "method": {"name": "r²SCAN", "program": "The DFT code and BoltzTraP2 26.3.1", "known_error": "In our tests on 28 metals, its plasma frequencies missed the measured ones by 13% in the median and were mostly too high, most of all in the magnets Fe and FeSn, at 1.7 and 2.6 times the measured."}, "notes": ["BoltzTraP2 interpolated the bands from 164 irreducible k-points. The sums over the Fermi surface are at 300 K, without spin–orbit coupling. The plasma frequency is Drude's, unscreened. All electrons are taken to have one mean free path λ, which isn't calculated. Correlations that make electrons heavier are left out."], "values": {"plasma_frequency_eV": 3.35, "rms_fermi_velocity_1e5_m_per_s": 4.62, "resistivity_times_mean_free_path_1e-16_ohm_m2": 21.7, "lowest_plasma_frequency_eV": 1.88, "highest_plasma_frequency_eV": 3.88, "resistivity_times_mean_free_path_along_best_axis_1e-16_ohm_m2": 16.3, "resistivity_times_mean_free_path_along_worst_axis_1e-16_ohm_m2": 63.5}, "structure": {"cell": {"a": 3.473, "c": 10.503}, "sites": [["La", "1a", 0, 0, 0], ["Sc", "2g", 0, 0, 0.3481], ["Ga", "1d", 0.5, 0.5, 0.5], ["Ga", "2h", 0.5, 0.5, 0.2024]], "relaxed_in": "r²SCAN", "starting_structure": "a calculated one from the Alexandria database"}, "ground_state": {"method": "r²SCAN", "program": "dft", "energy_above_hull_meV_per_atom": 80, "magnetic_order": "none"}, "notes_on_the_results": {"notes": ["The plasma frequency is 3.88 eV in the ab plane and 1.88 along c, with a root mean square of 3.35. On their own k-mesh, these sums have 0.42 states per eV and atom at the Fermi level.", "The resistivity times λ is 16.3 × 10⁻¹⁶ Ω m² in the ab plane and 63.5 along c, with a harmonic mean of 21.7."]}, "run_times": {"this_property": ["r²SCAN single point with band energies, 2 runs (6 atoms, 384 k-points): 9 s (bands at 72 k-points) and 10 s (bands at 164 k-points) on 4 vCPUs (AMD EPYC).", "r²SCAN single point with band energies (6 atoms, 384 k-points, bands at 320 k-points): 7 s on 16 vCPUs (AMD EPYC).", "BoltzTraP2, band interpolation and Boltzmann transport, 2 runs (6 atoms, 6 bands): 5 s (164 irreducible k-points) and 6 s (72 irreducible k-points) on 4 vCPUs (AMD EPYC).", "Together these used 3.9 vCPU-minutes."]}}